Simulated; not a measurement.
{"defect": "one of the stack's own Si–Si bonds", "passivant": "N", "place": "0.1 Å into the amorphous Si₄O₅N₂ from interface 2, Si(001) under Si₄O₅N₂", "stack": "Si₄O₅N₂ on Si(001)", "series": ["the passivants of one bond (at Si6–Si156, one of the stack's own Si–Si bonds) in a stack of Si₄O₅N₂ on Si(001), by the passivant"], "model": "The clean cell has 236 atoms and is 11.5 × 11.5 Å in the plane. It repeats 18 Å of Si and 11 Å of amorphous Si₄O₅N₂, with no vacuum. In the plane the Si has r²SCAN's lattice constant (a = 5.444 Å). The film is one small, fully bonded network of about 2.4 g/cm³, which stands in for the glass. The channel's atoms with one, two and three bonds to O or N number 4, 4 and 1 at interface 1, and 4, 5 and 3 at interface 2. The cell is one of 48 networks that were annealed by switching bonds under a model of springs, with six H atoms on chosen sorts of site. The learned potential PET-MAD relaxed the lowest, and r²SCAN chose among eight for a low energy, a clean gap, a small field in the channel and a usual density. The cell was aged until 47 anneals and pushes with PET-MAD proposed nothing that r²SCAN put 0.01 eV lower. r²SCAN then relaxed its atoms and its period. A real interface has many local structures, and this is only one.", "method": "Plane-wave PAW DFT in our DFT code, with waves that fade out about a cutoff of 510 eV and end at 561, the one k-point (¼, ¼, ¼) and 0.01 eV of Gaussian smearing. The meta-GGA r²SCAN and the screened hybrid HSE06 each relaxed all the atoms, at a fixed lattice. The learned potential PET-MAD, which knows no charge, relaxed 44 starts of the bare defect and 136 with the passivant, and proposed their forms. Rough neutral single points, and then the relaxed states' orbitals, suggested which charges could be stable with the Fermi level between about -1.6 and 2.7 eV on HSE06's scale below. No charge past ±4 was tried, nor past ±2 in a cell that differs from the clean one only by an O atom or an added H. r²SCAN relaxed the likeliest forms, and any that were built by rule, with the charge +2, +1, 0, −1 or −2 when bare and +3, +2, +1, 0 or −1 with the passivant. In each charge that the bare defect or the passivated one held, it also relaxed any new form among the lowest two that another learned potential found from those forms and 32 or more distortions. For the bare and the passivated defect that search had two rounds, whose starts and forms are counted together, repeats included. The second had more and other distortions, and handed up to twice as many forms to r²SCAN. HSE06 relaxed the lowest of them, and further starts. Each charge's lowest state was then solved again with a free spin and a search for lower electronic states. A charge counts only if it stays at the defect, and its periodic images are removed by this study's own solution of Komsa and Pasquarello's model for layered dielectrics. The single points are only of the charges that HSE06 holds. So small a cell can't show a shallow level. A layer's band edges are calculated apart, in the same functional on a k-mesh, and lined up by the potential at its inner atoms. They are the bulk material's, and lack a thin layer's confinement, though a monolayer's are those of the lone sheet. A crystal's have r²SCAN's shift from spin–orbit coupling, which nothing else has, and a glass's lie in the tails of its bands. No energy has vibrations or temperature.", "known_errors": "Against 10 measured activation energies of H₂'s reaction with dangling bonds and of the H's loss, with zero-point terms, HSE06 was 0.35 eV off on average (16% of their size). That missed our marks, but beat predicting no change between like cases. The others' mean misses were: HISS 0.36 eV (17%), r²SCAN 0.39 eV (18%). At the Si and Ge of a channel, its barriers counted from H₂ in the gas were on average 0.33 eV too low (21%), and its energies to free an H atom 0.48 eV too high (18%). Some of the measured barriers count from H₂ dissolved in the oxide, which could move that first error by 0.1 eV (6%) either way. Those are all in Si, SiGe, SiC or SiO₂, and no other material's, passivant's or step's energy was checked. r²SCAN's anharmonic X–H stretches were on average 2.6% from 12 measured ones, some of them on free surfaces. That failed our check, as it did no better between like cases than predicting no change. Against 10 measured levels of dangling bonds at Si and SiC under SiO₂, HSE06 was 0.58 eV off on average (28% of the gap). That failed our check, as it did no better between like cases than predicting no change. On Si its +1/0 levels were on average 0.31 eV too low (28%), and its 0/−1 levels 0.13 eV too high (12%). On SiC those of a C adatom over a second-layer C, which may not be the measured centre, were 2.01 eV too high (62%). Against 46 measured levels of main-group defects in bulk crystals, placed in the middle of such stacks' channels, HSE06 gave a value for 43, and was 0.13 eV off on average (7% of the gap). That missed our marks, but beat predicting no change between like cases. Against 24 measured levels of transition metals placed likewise, HSE06 was 0.18 eV off on average (13% of the gap). That passed our check. Against 9 measured levels in insulators, which are less surely assigned, HSE06 gave a value for 7, and was 0.54 eV off on average (8% of the insulator's calculated gap), mostly too low. That missed our marks, but beat predicting no change between like cases. Against 36 measured valence offsets at insulators, HSE06 was 0.73 eV off on average (36% of their size), mostly too low. That missed our marks, but beat predicting no change between like cases. HSE06's isotropic hyperfine couplings were a median of 22% from 9 measured ones. That missed our marks, but beat predicting no change between like cases. A 4×4 k-mesh moved r²SCAN's formation energies of seven defects by up to 0.03 eV (about 1%) in a stack on Si that is 12 Å wide, and a Si vacancy's by 0.18 eV (about 5%) in one of 11 Å. The search for forms had one round unless the method says two, and it can miss a lower one, above all in a glass. After one round, a harder search put some charge over 0.1 eV lower in r²SCAN in 18 of 70 random defects, by 0.55 eV on average (19% of those formation energies) and up to 1.3. After two, a third round did so in 8 of 50 others, by 0.47 eV on average (23% of those formation energies) and up to 1.0. A state with fewer than two unpaired electrons had our DFT code's light search for lower electronic states, and its standard one lowered none of 180 such states. In 139 defects, VASP's r²SCAN levels on the same structures differed by 0.02 eV on average (0.8% of the first layer's HSE06 gap). In 73 cases drawn at random, a wider search from another seed found a passivated form over 0.1 eV lower in r²SCAN for 21, by up to 3.44 eV (74% of its binding energy). In 69 cases, VASP's r²SCAN binding energy on the same structures differed by 0.03 eV on average (0.5%).", "notes": ["In HSE06's charge +1 and −1 the named bond is still whole, and another has broken.", "Bare: In r²SCAN charge 0 lies 0.10 eV lower, by its relaxation alone, once the clean stack itself has rebonded, which isn't counted here.", "Bare: None of the other charges that were tried gave HSE06 a deep level in that range. This cell can't show a shallow level.", "Bare: The defect may have further levels in its own layer's wider gap, since a charge whose orbital lies in the bands of Si can't be kept on it here.", "With the passivant: The defect may have further levels in its own layer's wider gap, since a charge whose orbital lies in the bands of Si can't be kept on it here."], "conventions": "Edges, levels and orbitals count from each functional's own valence edge of Si, where that layer comes nearest to the bare defect. A built-in field makes that edge vary with depth, which moves any energy that changes the charge. A binding energy is what it takes to remove the passivant, and a reaction energy is negative where passivation gives energy off. An energy at an edge or at mid-gap has the Fermi level there in Si, and each defect in its lowest held charge. Atoms keep their numbers in the clean stack, added ones follow those, and z runs across the layers. Each near atom is at its periodic image nearest the defect, so a bond may cross the cell's edge. An IAO charge is an atom's charge in our DFT code's intrinsic atomic orbitals.", "band_edges_eV": {"HSE06": {"Si": {"valence": 0.0, "conduction": 1.13}, "amorphous Si₄O₅N₂": {"valence": -2.21, "conduction": 3.79}}, "HISS": {"Si": {"valence": 0.0, "conduction": 1.41}, "amorphous Si₄O₅N₂": {"valence": -2.55, "conduction": 4.31}}, "TASK": {"Si": {"valence": 0.0, "conduction": 1.0}, "amorphous Si₄O₅N₂": {"valence": -2.14, "conduction": 4.48}}, "r²SCAN": {"Si": {"valence": 0.0, "conduction": 0.76}, "amorphous Si₄O₅N₂": {"valence": -1.81, "conduction": 3.23}}, "G₀W₀ from HSE06, in the bulk crystal, on HSE06's scale, with no like correction to the defect's levels": {"known_error": "G₀W₀'s edges aren't shown to be better than the hybrids'. It has no vertex terms or vibrations, its gap of Si is 1.41 eV, or 26% over the 1.12 measured at room temperature, and a start from r²SCAN made seven crystals' gaps 6 to 15% narrower.", "Si": {"valence": -0.55, "conduction": 0.86}}}, "binding_energy_eV": {"against a free N atom": {"with both in charge 0": {"HSE06": 5.71, "HISS": 5.61, "r²SCAN": 5.77}, "at the valence edge": {"HSE06": 5.95, "HISS": 6.08, "r²SCAN": 5.77}, "at mid-gap": {"HSE06": 5.71, "HISS": 5.61, "r²SCAN": 5.77}, "at the conduction edge": {"HSE06": 6.2, "HISS": 6.14, "r²SCAN": 6.1}}}, "reaction_energy_at_mid-gap_eV": {"exchanging atoms with N₂ molecules": {"HSE06": -0.81, "HISS": -0.92, "r²SCAN": -0.98}, "from NH₃, giving off 3/2 H₂": {"HSE06": 0.3, "HISS": 0.31, "r²SCAN": 0.01}}, "effect on the gap of Si": {"bare, it is neutral across the gap; with the passivant, it has a deep level in the gap": ["HSE06", "HISS", "TASK", "r²SCAN"]}, "lowest_held_charges_as_the_Fermi_level_rises_through_that_gap": {"bare": {"HSE06": ["0"], "HISS": ["0"], "TASK": ["0"], "r²SCAN": ["0"]}, "passivated": {"HSE06": ["+1", "0", "−1"], "HISS": ["+1", "0", "−1"], "TASK": ["0", "−1"], "r²SCAN": ["0", "−1"]}}, "charge_transition_levels_eV": {"bare": "No deep level was found.", "passivated": {"+1/0": {"HSE06": 0.24, "HISS": 0.47, "TASK": -0.08, "r²SCAN": -0.01}, "0/−1": {"HSE06": 0.64, "HISS": 0.87, "TASK": 0.53, "r²SCAN": 0.43}}}, "agreement_of_the_functionals": {"spread_of_the_binding_energy_at_mid-gap": "0.16 eV, or 3% of HSE06's binding energy", "all_give_the_reaction_with_the_elements_one_sign": true}, "bare_at_mid-gap_in_HSE06": [{"charge": "0", "net_spin_moment_mu_B": 0, "atoms": [{"atom": "Si6", "bonds_angstrom": {"N142": 1.762, "Si156": 2.267, "Si15": 2.268, "Si14": 2.316}, "bond_angles_degrees": [95.4, 106.4, 109.7, 111.0, 111.0, 122.0], "iao_charge": 0.31, "iao_charge_in_the_clean_stack": 0.31}, {"atom": "Si156", "bonds_angstrom": {"O193": 1.614, "O220": 1.633, "N130": 1.757, "Si6": 2.267}, "bond_angles_degrees": [98.6, 104.7, 107.6, 110.8, 117.3, 118.1], "iao_charge": 1.38, "iao_charge_in_the_clean_stack": 1.38}], "distances_across_the_defect_angstrom": {"Si6–Si156": 2.27}, "largest_move_of_a_host_atom_angstrom": {"within 5 Å": 0.01, "beyond": 0.01}, "included_correction_for_periodic_images_eV": 0.0}], "passivated_in_HSE06": [{"charge": "+1", "net_spin_moment_mu_B": 0, "atoms": [{"atom": "N237", "bonds_angstrom": {"Si15": 1.718, "Si5": 1.722, "Si6": 1.738}, "bond_angles_degrees": [92.5, 130.5, 136.1], "iao_charge": -1.08}, {"atom": "Si6", "bonds_angstrom": {"N142": 1.708, "N237": 1.738, "Si156": 2.236, "Si14": 2.627}, "bond_angles_degrees": [99.5, 102.4, 104.9, 105.4, 121.1, 121.2], "iao_charge": 0.71, "iao_charge_in_the_clean_stack": 0.31}, {"atom": "Si156", "bonds_angstrom": {"O193": 1.612, "O220": 1.625, "N130": 1.744, "Si6": 2.236}, "bond_angles_degrees": [96.7, 103.5, 110.0, 110.8, 113.6, 120.6], "iao_charge": 1.4, "iao_charge_in_the_clean_stack": 1.38}, {"atom": "Si5", "bonds_angstrom": {"O230": 1.655, "N237": 1.722, "N137": 1.735, "Si12": 2.466}, "bond_angles_degrees": [105.7, 105.7, 107.7, 109.5, 113.9, 114.3], "iao_charge": 1.25, "iao_charge_in_the_clean_stack": 0.91}, {"atom": "Si15", "bonds_angstrom": {"N237": 1.718, "Si25": 2.301, "Si27": 2.315}, "bond_angles_degrees": [105.6, 120.2, 131.1], "iao_charge": 0.59, "iao_charge_in_the_clean_stack": -0.15}], "distances_across_the_defect_angstrom": {"Si6–Si156": 2.24}, "new_bonds_angstrom": {"Si5–N237": 1.72, "Si6–N237": 1.74, "Si15–N237": 1.72}, "broken_bonds_angstrom": {"Si5–Si15": 3.12}, "largest_move_of_a_host_atom_angstrom": {"within 5 Å": 0.72, "beyond": 0.19}, "localised_orbitals": [{"eV": 0.81, "spin": "both", "filling": 0.0, "share_on_the_near_atoms": 0.58, "largest_shares": {"Si15": 0.28, "Si14": 0.08, "Si6": 0.05}}], "included_correction_for_periodic_images_eV": 0.05}, {"charge": "0", "net_spin_moment_mu_B": 1, "atoms": [{"atom": "N237", "bonds_angstrom": {"Si156": 1.709, "Si6": 1.744, "Si5": 1.748}, "bond_angles_degrees": [108.9, 117.4, 133.6], "iao_charge": -1.12}, {"atom": "Si6", "bonds_angstrom": {"N237": 1.744, "N142": 1.748, "Si14": 2.42}, "bond_angles_degrees": [96.4, 109.2, 132.2], "iao_charge": 0.72, "iao_charge_in_the_clean_stack": 0.31}, {"atom": "Si156", "bonds_angstrom": {"O220": 1.615, "O193": 1.624, "N237": 1.709, "N130": 1.748}, "bond_angles_degrees": [104.9, 105.0, 107.5, 110.7, 113.2, 114.8], "iao_charge": 1.66, "iao_charge_in_the_clean_stack": 1.38}, {"atom": "Si5", "bonds_angstrom": {"O230": 1.669, "N137": 1.746, "N237": 1.748, "Si15": 2.375}, "bond_angles_degrees": [89.6, 104.6, 107.4, 107.7, 119.1, 129.2], "iao_charge": 1.29, "iao_charge_in_the_clean_stack": 0.91}, {"atom": "Si12", "bonds_angstrom": {"O120": 1.636, "Si24": 2.311, "Si22": 2.313, "Si15": 2.33}, "bond_angles_degrees": [102.5, 104.0, 105.2, 105.8, 111.3, 126.0], "iao_charge": 0.54, "iao_charge_in_the_clean_stack": 0.45}, {"atom": "Si15", "bonds_angstrom": {"Si12": 2.33, "Si5": 2.375, "Si25": 2.384, "Si27": 2.392}, "bond_angles_degrees": [97.1, 104.6, 106.9, 109.3, 109.8, 127.9], "iao_charge": -0.13, "iao_charge_in_the_clean_stack": -0.15}], "distances_across_the_defect_angstrom": {"Si6–Si156": 2.81}, "new_bonds_angstrom": {"Si5–N237": 1.75, "Si6–N237": 1.74, "Si12–Si15": 2.33, "Si156–N237": 1.71}, "broken_bonds_angstrom": {"Si5–Si12": 3.53, "Si6–Si15": 3.26, "Si6–Si156": 2.81}, "largest_move_of_a_host_atom_angstrom": {"within 5 Å": 1.37, "beyond": 0.27}, "hirshfeld_spins": {"Si6": 0.39, "Si14": 0.08}, "hyperfine_couplings_MHz": [{"atom": "Si6", "isotope": "Si-29", "isotropic": -345.2, "principal_values": [-459.2, -290.4, -286.0]}, {"atom": "Si14", "isotope": "Si-29", "isotropic": -145.4, "principal_values": [-161.0, -138.7, -136.5]}, {"atom": "Si32", "isotope": "Si-29", "isotropic": -55.3, "principal_values": [-68.8, -49.0, -48.3]}, {"atom": "Si25", "isotope": "Si-29", "isotropic": -39.2, "principal_values": [-42.9, -40.5, -34.2]}], "localised_orbitals": [{"eV": -0.16, "spin": "up", "filling": 1.0, "share_on_the_near_atoms": 0.64, "largest_shares": {"Si6": 0.29, "Si14": 0.07, "Si25": 0.06, "Si32": 0.06}}, {"eV": 1.15, "spin": "down", "filling": 0.0, "share_on_the_near_atoms": 0.57, "largest_shares": {"Si6": 0.25, "Si14": 0.06, "Si25": 0.05, "Si32": 0.04}}], "included_correction_for_periodic_images_eV": 0.0, "near_atoms_angstrom": {"N237": [-0.12, -0.66, 0.0], "Si156": [1.0, 0.13, -1.02], "Si6": [-0.88, 0.53, 1.03], "O193": [2.13, 0.81, -0.08], "N130": [0.05, 1.3, -1.92], "N142": [-2.08, 1.05, -0.13], "Si5": [-0.6, -2.33, 0.2], "Si181": [-1.66, 0.95, -1.82], "O220": [1.64, -1.05, -1.92], "O216": [-1.91, -0.46, -2.63], "Si14": [-0.01, 2.46, 2.2], "Si15": [0.09, -2.23, 2.47], "N137": [0.08, -3.23, -1.13], "O230": [-2.23, -2.71, 0.18], "Si177": [0.99, -2.45, -2.42], "Si1": [-3.54, 0.86, 0.78], "Si7": [3.64, 0.84, 0.56], "Si153": [0.75, 2.75, -2.54], "O121": [0.06, 3.76, 1.18], "Si27": [2.13, -1.35, 3.35], "Si25": [-1.75, -1.24, 3.62], "Si13": [-3.66, -0.97, 2.31], "Si12": [0.12, -4.53, 2.86], "O120": [-0.15, -5.18, 1.38], "Si24": [2.25, -5.01, 3.62], "Si22": [-1.86, -4.98, 3.97]}}, {"charge": "−1", "net_spin_moment_mu_B": 0, "atoms": [{"atom": "N237", "bonds_angstrom": {"Si5": 1.719, "Si6": 1.721, "Si15": 1.767}, "bond_angles_degrees": [103.1, 116.6, 140.1], "iao_charge": -1.08}, {"atom": "Si6", "bonds_angstrom": {"N237": 1.721, "N142": 1.751, "Si156": 2.25, "Si14": 2.458}, "bond_angles_degrees": [97.8, 99.8, 103.6, 106.4, 114.4, 130.3], "iao_charge": 0.69, "iao_charge_in_the_clean_stack": 0.31}, {"atom": "Si156", "bonds_angstrom": {"O193": 1.616, "O220": 1.636, "N130": 1.761, "Si6": 2.25}, "bond_angles_degrees": [99.1, 105.3, 108.7, 110.3, 114.4, 118.9], "iao_charge": 1.35, "iao_charge_in_the_clean_stack": 1.38}, {"atom": "Si5", "bonds_angstrom": {"O230": 1.67, "N237": 1.719, "N137": 1.753, "Si12": 2.446}, "bond_angles_degrees": [97.1, 105.3, 109.0, 113.7, 115.9, 115.9], "iao_charge": 1.2, "iao_charge_in_the_clean_stack": 0.91}, {"atom": "Si15", "bonds_angstrom": {"N237": 1.767, "Si25": 2.329, "Si27": 2.336, "Si12": 2.535}, "bond_angles_degrees": [92.7, 98.2, 113.6, 113.8, 115.9, 118.7], "iao_charge": 0.26, "iao_charge_in_the_clean_stack": -0.15}], "distances_across_the_defect_angstrom": {"Si6–Si156": 2.25}, "new_bonds_angstrom": {"Si5–N237": 1.72, "Si6–N237": 1.72, "Si12–Si15": 2.54, "Si15–N237": 1.77}, "broken_bonds_angstrom": {"Si5–Si15": 2.73, "Si6–Si15": 2.97}, "largest_move_of_a_host_atom_angstrom": {"within 5 Å": 0.78, "beyond": 0.15}, "localised_orbitals": [{"eV": 0.42, "spin": "both", "filling": 1.0, "share_on_the_near_atoms": 0.55, "largest_shares": {"Si15": 0.25, "Si12": 0.12, "Si24": 0.06, "Si5": 0.06}}], "included_correction_for_periodic_images_eV": 0.03}], "higher_forms_with_the_passivant": {"charge +1": {"HSE06": [{"eV_higher": 0.17, "net_spin_moment_mu_B": 0, "new_bonds_angstrom": {"Si5–N237": 1.77, "Si6–N237": 1.7, "Si12–Si15": 2.34, "Si156–N237": 1.73}, "broken_bonds_angstrom": {"Si5–Si12": 3.54, "Si6–Si15": 3.32, "Si6–Si156": 2.72}}], "r²SCAN": [{"eV_higher": 0.12, "net_spin_moment_mu_B": 0, "new_bonds_angstrom": {"Si5–N237": 1.76, "Si6–N237": 1.72, "Si12–Si15": 2.33, "Si156–N237": 1.72}, "broken_bonds_angstrom": {"Si5–Si12": 3.56, "Si6–Si15": 3.22, "Si6–Si156": 2.8}}, {"eV_higher": 0.16, "net_spin_moment_mu_B": 0, "new_bonds_angstrom": {"Si5–N237": 1.66, "Si6–N237": 1.8, "Si12–Si15": 2.46, "Si15–N237": 1.78}, "broken_bonds_angstrom": {"Si5–Si12": 3.42, "Si5–Si15": 2.87, "Si6–Si15": 3.07}}, {"eV_higher": 0.42, "net_spin_moment_mu_B": 0, "new_bonds_angstrom": {"Si6–O121": 1.76, "Si6–N237": 1.69, "Si15–N237": 1.77, "Si156–N237": 1.71}, "broken_bonds_angstrom": {"Si6–Si15": 2.84, "Si6–Si156": 2.78}}, {"eV_higher": 0.96, "net_spin_moment_mu_B": 0, "new_bonds_angstrom": {"Si5–N237": 1.74, "Si6–O220": 1.67, "Si6–N237": 1.71, "Si14–Si15": 2.58, "Si15–N237": 1.75, "O121–Si156": 1.78, "Si156–O221": 2.0}, "broken_bonds_angstrom": {"Si5–Si15": 3.24, "Si6–Si14": 3.48, "Si6–Si15": 2.75, "Si156–O220": 3.0}}, {"eV_higher": 1.32, "net_spin_moment_mu_B": 0, "new_bonds_angstrom": {"Si5–N237": 1.93, "Si6–Si25": 2.64, "Si6–N237": 1.8, "Si15–N237": 2.02, "Si156–N237": 1.88}, "broken_bonds_angstrom": {"Si6–Si156": 2.8}}]}, "charge 0": {"r²SCAN": [{"eV_higher": 0.03, "net_spin_moment_mu_B": 1, "new_bonds_angstrom": {"Si5–N237": 1.72, "Si6–N237": 1.73, "Si15–N237": 1.74}, "broken_bonds_angstrom": {"Si5–Si15": 2.79, "Si6–Si15": 2.87}}, {"eV_higher": 0.59, "net_spin_moment_mu_B": 1, "new_bonds_angstrom": {"Si5–N237": 1.73, "Si6–N237": 1.76, "Si12–Si15": 2.44, "Si15–N237": 1.74}, "broken_bonds_angstrom": {"Si5–Si12": 3.89, "Si5–Si15": 3.11, "Si6–Si15": 3.02}}, {"eV_higher": 1.05, "net_spin_moment_mu_B": 1, "new_bonds_angstrom": {"Si6–N237": 1.7, "Si15–N237": 1.76, "Si156–N237": 1.7}, "broken_bonds_angstrom": {"Si6–Si156": 2.91}}, {"eV_higher": 1.53, "net_spin_moment_mu_B": 1, "new_bonds_angstrom": {"Si5–N237": 1.92, "Si6–Si25": 2.59, "Si6–N237": 1.83, "Si12–Si15": 2.58, "Si15–N237": 2.04, "Si156–N237": 1.87}, "broken_bonds_angstrom": {"Si6–Si15": 2.66, "Si6–Si156": 2.83}}, {"eV_higher": 1.88, "net_spin_moment_mu_B": 1, "new_bonds_angstrom": {"Si6–N237": 1.69, "Si7–N237": 2.09, "Si156–N237": 1.7}, "broken_bonds_angstrom": {"Si6–Si156": 2.84}}]}, "charge −1": {"HSE06": [{"eV_higher": 0.21, "net_spin_moment_mu_B": 0, "new_bonds_angstrom": {"Si5–N237": 1.74, "Si6–N237": 1.78, "Si12–Si15": 2.31, "Si156–N237": 1.7}, "broken_bonds_angstrom": {"Si5–Si12": 3.53, "Si6–Si15": 3.23, "Si6–Si156": 2.88}}], "r²SCAN": [{"eV_higher": 0.17, "net_spin_moment_mu_B": 0, "new_bonds_angstrom": {"Si5–N237": 1.74, "Si6–N237": 1.78, "Si12–Si15": 2.31, "Si156–N237": 1.7}, "broken_bonds_angstrom": {"Si5–Si12": 3.53, "Si6–Si15": 3.24, "Si6–Si156": 2.89}}, {"eV_higher": 0.85, "net_spin_moment_mu_B": 0, "new_bonds_angstrom": {"Si5–Si6": 2.43, "Si6–N237": 1.76, "Si14–N237": 1.73, "Si15–N237": 1.79}, "broken_bonds_angstrom": {"Si6–Si14": 3.14}}, {"eV_higher": 0.89, "net_spin_moment_mu_B": 0, "new_bonds_angstrom": {"Si7–N237": 1.62, "Si18–N237": 1.64}, "broken_bonds_angstrom": {"Si7–Si18": 3.03}}, {"eV_higher": 1.1, "net_spin_moment_mu_B": 0, "new_bonds_angstrom": {"Si4–Si5": 2.56, "Si5–N237": 1.72, "Si6–N237": 1.72, "Si12–Si15": 2.59, "Si12–O230": 1.69, "Si15–N237": 1.78}, "broken_bonds_angstrom": {"Si4–O230": 2.98, "Si5–Si12": 3.12, "Si5–Si15": 2.9, "Si6–Si15": 2.98}}, {"eV_higher": 1.47, "net_spin_moment_mu_B": 0, "new_bonds_angstrom": {"Si6–Si25": 2.59, "Si6–N237": 1.72, "Si15–N237": 1.76, "Si156–N237": 1.7}, "broken_bonds_angstrom": {"Si6–Si156": 2.94}}]}}, "charges_tried_and_not_held_with_the_passivant": {"r²SCAN": {"+3": "a hole lay in the stack's own filled states, wholly or in part", "+2": "a hole lay in the stack's own filled states, wholly or in part"}}, "run_times": ["r²SCAN relaxation in our DFT code, 18 runs (236 atoms): 56 to 497 s each on 16 vCPUs (AMD EPYC, Intel Xeon).", "search of the defect's forms with the learned potential PET-MAD, 4 runs (236 to 237 atoms): 310 to 935 s each on 16 vCPUs (AMD EPYC).", "r²SCAN single point with a search for lower states in our DFT code, 4 runs (236 atoms): 93 to 449 s each on 16 vCPUs (AMD EPYC, Intel Xeon).", "r²SCAN rough single points on the proposed forms in our DFT code, 11 runs (236 to 237 atoms): 36 to 236 s each on 16 vCPUs (AMD EPYC, AMD EPYC 9755, Intel Xeon, Intel Xeon 6975P-C, Intel Xeon Platinum 8488C).", "relaxations with a learned potential, and not DFT, 12 runs (236 to 237 atoms): 6 to 14 s each on one shared H100.", "HSE06 relaxation in our DFT code, 4 runs (236 atoms): 245 to 776 s each on 16 vCPUs (AMD EPYC, Intel Xeon).", "HSE06 single point with a search for lower states in our DFT code (236 atoms): 29 s on one H200.", "HSE06 single point with a search for lower states in our DFT code (236 atoms): 874 s on 32 vCPUs (Intel Xeon).", "HISS single point with a search for lower states in our DFT code, 2 runs (236 atoms): 44 to 48 s each on one H200.", "TASK single point with a search for lower states in our DFT code, 2 runs (236 atoms): 90 s each on 16 vCPUs (AMD EPYC).", "r²SCAN relaxation in our DFT code, 29 runs (236 to 237 atoms): 10 to 28 s each on one H100.", "r²SCAN single point with a search for lower states in our DFT code, 4 runs (237 atoms): 10 to 13 s each on one H100.", "HSE06 relaxation in our DFT code, 6 runs (237 atoms): 15 to 21 s each on one H100.", "HSE06 single point with a search for lower states in our DFT code, 3 runs (237 atoms): 30 to 33 s each on one H100.", "HISS single point with a search for lower states in our DFT code, 3 runs (237 atoms): 43 to 53 s each on one H100.", "TASK single point with a search for lower states in our DFT code, 3 runs (237 atoms): 11 to 14 s each on one H100."]}